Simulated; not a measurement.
{"formula": "CsCdAuS2", "space_group": "Cmme", "property": "relaxed structure and ground state", "method": {"name": "r²SCANh", "program": "dft", "in_general": "The crystal is relaxed with density functional theory in a plane-wave PAW code, using r²SCANh, a hybrid of r²SCAN with a tenth of exact exchange, with spin. DFT starts from a learned potential's guess (PET-MAD or PET-OMat) where that lies near the starting structure, and from the starting structure too where the guess goes far. A few collinear magnetic orders are tried wherever a moment survives, and the relaxation keeps the starting symmetry unless such an order lowers it. All this is at 0 K, for perfectly ordered crystals, without zero-point energy, spin–orbit coupling, a Hubbard U or long-range dispersion forces. Here r²SCAN relaxes each crystal first and searches its magnetic orders. r²SCANh then relaxes it again on a coarser k-mesh, and its energy is corrected to the usual mesh by the change that r²SCAN shows between the two. That leaves an error of about 2 meV per atom in an insulator, and up to 20 in a metal. Where both functionals give a crystal no moments and a gap of over 0.15 eV, and r²SCAN shows that the coarser mesh displaces its structure, that is corrected in the same way."}, "values": {"volume_Å3_per_atom": 28.76, "density_g_per_cm3": 5.85, "formation_energy_eV_per_atom": -0.911, "band_gap_eV": 3.19, "least_direct_gap_eV": 3.5, "magnetic_order": "none"}, "structure": {"cell": {"a": 6.671, "b": 14.122, "c": 6.105}, "sites": [["Cs", "4g", 0, 0.25, 0.2701], ["Cd", "4a", 0.25, 0, 0], ["Au", "4d", 0, 0, 0.5], ["S", "8m", 0, 0.1066, 0.7888]], "relaxed_in": "r²SCANh", "starting_structure": "a measured one from the Crystallography Open Database", "before_relaxation": {"space_group": "Cmme", "cell": {"a": 6.583, "b": 14.055, "c": 6.037}, "sites": [["Cs", "4g", 0, 0.25, 0.2719], ["Cd", "4a", 0.25, 0, 0], ["Au", "4d", 0, 0, 0.5], ["S", "8m", 0, 0.1087, 0.7881]]}}, "measured": ["Measured at an unlisted temperature: a = 6.583 Å, b = 14.055 Å and c = 6.037 Å (Chemistry - A European Journal, 1998; COD 1510375). The relaxed volume is 3.0% larger. In the measured cell, the relaxed fractional coordinates put every atom within 0.03 Å of its measured place."], "notes_on_the_results": {"notes": ["Relaxed CsCdAuS₂: space group Cmme, 10 atoms in the primitive cell, 28.76 Å³ per atom, 5.85 g/cm³", "Neighbours: Cs has 8 S (2 at 3.57, 2 at 3.76 and 4 at 3.92 Å) and 2 Au at 3.80 Å [CsS₈ cube]. Cd has 4 S at 2.59 Å [CdS₄ tetrahedron, angles 100 to 120°]. Au has 2 S at 2.32 Å (180° apart). S has 1 Au at 2.32 Å, 2 Cd at 2.59 Å and 4 Cs (1 at 3.57, 1 at 3.76 and 2 at 3.92 Å). The shortest Cd–Cd distance is 3.34 Å, Au–Au 3.34 Å and Cd–Au 3.48 Å.", "Formation energy: −0.911 eV per atom, from bcc Cs (space group Im-3m), hcp Cd (space group P6_3/mmc), fcc Au (space group Fm-3m) and orthorhombic S₈ (space group Fddd).", "Magnetism: no moments.", "r²SCAN had relaxed the crystal to 28.79 Å³ per atom.", "Band gap (r²SCANh): 3.19 eV, indirect, from the zone-boundary point k = (0, 1, 0.5) to a point near k = (0, 0, 0.12). The least direct gap is 3.50 eV, at a point near k = (0, 0, 0.12). On this structure r²SCAN's gap is 2.59 eV, and its least direct gap is 2.90 eV. Here k is in the reciprocal axes of the conventional cell."]}, "run_times": {"this_calculation": ["r²SCAN single point, 4 runs (10 atoms): from 9 s (3×3×3 k-mesh) to 37 s (36 k-points, spin-polarised) on 4 vCPUs, summing to 78 s.", "r²SCAN relaxation (10 atoms, 36 k-points, 5 steps): 17 s on 4 vCPUs (AMD EPYC).", "r²SCANh relaxation (10 atoms, 3×3×3 k-mesh, 4 steps): 25 s on 16 vCPUs (AMD EPYC).", "r²SCAN single point with band energies, 3 runs (10 atoms, 36 k-points): from 12 s (bands at 14 k-points) to 30 s (bands at 22 k-points) on 4 vCPUs (Intel Xeon), summing to 66 s.", "r²SCANh single point with band energies (10 atoms, 36 k-points, bands at 3 k-points): 15 s on 16 vCPUs (AMD EPYC).", "Together these used 21 vCPU-minutes."]}}